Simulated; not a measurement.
{"formula": "Ir2ZnGa", "space_group": "P4/mmm", "property": "relaxed structure and formation energy", "method": {"name": "r²SCAN", "program": "our DFT code", "known_error": "On alloys and other crystals with few anions or none in our tests, it missed measured formation enthalpies by 0.05 eV per atom and volumes by 1.5% on average. Its competing phases and elements may have used any of our builds. Put on one zero, their energies agreed within 0.13 meV per atom in nine of ten, but about one magnetic run in fifty ended in another state."}, "notes": ["A learned potential took the relaxation's first steps, and DFT finished it. No distortion of lower symmetry was looked for, except any that an order of spins or orbitals brings, so the crystal may be unstable against one.", "The values with spin–orbit coupling rest on a further run, with no atom moved. All the others leave it out. In our tests on six compounds, our DFT code and VASP differed by 0.01 eV per atom on average in the coupling's effect on the formation energy.", "The hull is built from a list of measured and predicted phases of these elements, in the same method. Most of those were relaxed by a learned potential and then loosely by DFT, which in a few left the potential's cell as it was.", "In our tests the cohesive energies of 22 transition metals missed by 0.4 eV per atom on average, and a compound carries its elements' errors in proportion.", "The states at the Fermi level are averaged over about 0.1 eV.", "The formation energy is relative to fcc Ir, hcp Zn and α-Ga."], "structure": {"cell": {"a": 4.257, "c": 3.008}, "sites": [["Ir", "2e", 0, 0.5, 0.5], ["Zn", "1a", 0, 0, 0], ["Ga", "1c", 0.5, 0.5, 0]], "relaxed_in": "r²SCAN", "before_relaxation": {"source": "a calculated one from the Open Quantum Materials Database", "space_group": "P4/mmm", "cell": {"a": 4.299, "c": 3.037}, "sites": [["Ir", "2e", 0, 0.5, 0.5], ["Zn", "1a", 0, 0, 0], ["Ga", "1c", 0.5, 0.5, 0]]}}, "values": {"formation_energy_eV_per_atom": -0.392, "energy_above_hull_meV_per_atom": 13, "cohesive_energy_eV_per_atom": 5.03, "band_gap_eV": 0.0, "states_at_fermi_level_per_eV_per_atom": 0.22, "unenhanced_sommerfeld_coefficient_mJ_per_K2_per_mol_of_atoms": 0.52, "density_g_per_cm3": 15.83, "volume_Å3_per_atom": 13.62, "magnetic_order": "none", "formation_energy_with_spin_orbit_eV_per_atom": -0.365, "band_gap_with_spin_orbit_eV": 0.0, "states_at_fermi_level_with_spin_orbit_per_eV_per_atom": 0.25, "dimensions_of_bonding": 3, "is_polar": false, "nearest_neighbours_Å": {"Ir–Ga": 2.61, "Ir–Zn": 2.61}, "neighbours": {"Ir": "4 Zn at 2.61 Å, 4 Ga at 2.61 Å and 6 Ir at 3.01 Å", "Zn": "8 Ir at 2.61 Å, 2 Zn at 3.01 Å and 4 Ga at 3.01 Å", "Ga": "8 Ir at 2.61 Å, 2 Ga at 3.01 Å and 4 Zn at 3.01 Å"}, "lowest_mixture_of_other_formulas": [{"formula": "Ir3ZnGa2", "space_group": "P4/mmm", "share_of_atoms": 0.75, "formation_energy_eV_per_atom": -0.428, "structure_is_from": "Alexandria"}, {"formula": "IrZn", "space_group": "C2/m", "share_of_atoms": 0.25, "formation_energy_eV_per_atom": -0.24, "structure_is_from": "OQMD"}], "energy_above_that_mixture_meV_per_atom": -11}, "notes_on_the_results": {"notes": ["The crystal lies 13 meV per atom above another structure of this formula, one from the Materials Project in space group Fm-3m. That structure has a formation energy of −0.406 eV per atom and 13.6 Å³ per atom, and is listed with 4 atoms in its primitive cell. On its own mesh of k-points, that structure's gap is zero in r²SCAN.", "No lower state came from starting with parallel spins."]}, "run_times": {"relaxation_and_ground_state": ["The learned potential PET-MAD, first guess at the structure, which DFT may not use (4 atoms): 9 s on 4 vCPUs (AMD EPYC).", "Our DFT code, r²SCAN single point, 4 runs (4 atoms): from 6 s (160 k-points, spin-polarised) to 12 s (512 k-points, spin-polarised, light settings) on 4 vCPUs (Intel Xeon), summing to 34 s.", "Our DFT code, r²SCAN relaxation (4 atoms, 648 k-points, 5 steps): 16 s on 4 vCPUs (Intel Xeon).", "Our DFT code, r²SCAN relaxation (4 atoms, 3,630 k-points, 6 steps): 20 s on 16 vCPUs (Intel Xeon).", "Our DFT code, r²SCAN single point with band energies (4 atoms, 784 k-points, bands at 354 k-points): 20 s on 4 vCPUs (Intel Xeon).", "Our DFT code, r²SCAN single point with density of states (4 atoms, 2,662 k-points): 18 s on 4 vCPUs (Intel Xeon).", "Our DFT code, r²SCAN+SOC single point with density of states (4 atoms, 2,662 k-points): 19 s on 16 vCPUs (Intel Xeon).", "Together these used 17 vCPU-minutes."]}}